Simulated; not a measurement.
{"formula": "Ag8SiS6", "space_group": "Pna2_1", "property": "the band gap in LAK, TASK, mTASK or HLE17, semilocal stand-ins for a hybrid", "method": {"name": "a meta-GGA made for gaps, starting from the crystal as relaxed in r²SCAN", "program": "VASP 6.6.1", "settings": {"functional": "mTASK"}, "run_in": "mTASK", "in_general": "Each meta-GGA is self-consistent on the ground state's structure and magnetic order, without spin–orbit coupling. Against measured gaps, our mean signed errors for s–p semiconductors and for insulators over 4.5 eV were: TASK +0.1 and −0.5 eV, mTASK +0.4 and +0.5, LAK −0.2 and −2.4, HLE17 −0.3 and −1.7, and r²SCAN −0.6 and −2.5. All were low for oxides with empty d shells, and TASK averaged −0.7 in oxides and fluorides. VASP gives the levels, and our own scripts find the band edges. Any check in GPAW calls Libxc through a wrapper of our own for LAK and HLE17, and makes some of its PAW files afresh."}, "values": {"band_gap_in_mTASK_in_eV": 1.72, "excess_of_the_least_direct_gap_over_the_band_gap_in_mTASK_in_eV": 0}, "structure": {"cell": {"a": 15.084, "b": 7.463, "c": 10.571}, "sites": [["Ag", "4a", 0.0125, 0.0155, 0], ["Ag", "4a", 0.0611, 0.2333, 0.2249], ["Ag", "4a", 0.0684, 0.5717, 0.9063], ["Ag", "4a", 0.0888, 0.607, 0.5813], ["Ag", "4a", 0.1325, 0.2682, 0.7569], ["Ag", "4a", 0.2243, 1.0028, 0.9708], ["Ag", "4a", 0.2308, 0.8765, 0.5767], ["Ag", "4a", 0.2404, 0.6299, 0.7915], ["Si", "4a", 0.1233, 0.732, 0.2378], ["S", "4a", 0.0075, 0.7275, 0.1214], ["S", "4a", 0.1137, 0.8259, 0.7559], ["S", "4a", 0.1214, 0.502, 0.3589], ["S", "4a", 0.1204, 0.269, -0.0058], ["S", "4a", 0.1275, 0.9642, 0.3579], ["S", "4a", 0.236, 0.728, 0.1166]], "relaxed_in": "r²SCAN", "starting_structure": "a measured one from the Crystallography Open Database"}, "notes_on_the_results": {"notes": ["Band gap in mTASK, by VASP, on the structure that r²SCAN gave: 1.72 eV, direct, at Γ.", "Band gap in r²SCAN itself, by our DFT code in the ground state: 1.08 eV, direct, at Γ."]}, "run_times": {"this_calculation": ["VASP, mTASK ground state and band-edge search (60 atoms, 12 k-points): 2.6 h on 16 vCPUs (AMD EPYC)."]}}